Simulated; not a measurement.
{"property": "hyperfine couplings of a paramagnetic defect, as ESR and ENDOR would see them", "host": "bixbyite In₂O₃", "formula": "In2O3", "defect": "Co on a site of In", "symbol": "Co_In", "charge": -1, "spin_S": "3/2", "lies_on": "site 2 of In's 2 kinds (6 O at a mean 2.19 Å in the crystal)", "method": "Every coupling is calculated by DFT, and not measured, in the plane-wave PAW program VASP 6.6.1 (a patched build), with the tensors as in Szász, Hornos, Marsman and Gali (Phys. Rev. B 88, 075202). Each is under its method's name: the screened hybrid HSE06; DD-PBE0, an unscreened hybrid with a share of 1/ε∞ = 0.232 of exact exchange (with ε∞ from r²SCAN in our DFT code); the meta-GGA r²SCAN; or the GGA PBEsol. With less exact exchange a trapped carrier tends to spread further. The cell has 160 sites, on r²SCAN's lattice from our DFT code, with one mean-value k-point, a cutoff of 400 eV and the PAW files Co_pv, In_d and O. The starting structure and the spin came from an earlier search over sites, shapes and spins, in r²SCAN and HSE06 in our DFT code. HSE06 relaxed it at that spin, aiming at forces under 0.05 eV/Å. Each method was then made self-consistent at that one structure and spin, from HSE06's orbitals. To show the one k-point's error, which is probably smaller in the hybrids, PBEsol was also run on a 2×2×2 Monkhorst–Pack mesh. The contact term includes VASP's perturbative term for the core's polarisation at Co and O, which VASP finds with a GGA's potential in every method. It leaves out the frozen core's polarisation at In. No zero-field splitting is given, since this method can't give one for spins on heavier atoms or on separate anions. The calculation is scalar-relativistic, with no spin–orbit coupling, and so has no g shift and no orbital term. It has no vibrations either. Nuclear spins, moments and abundances are from EasySpin's table, after Stone (IAEA INDC(NDS)-0658 and 0650).", "lab_check": "For transition-metal guests' own nuclei, the method missed its check against 28 measured couplings: HSE06's median error in a coupling's size was 39%, with 8 within 30%. DD-PBE0's was 39%, r²SCAN's 51% and PBEsol's 48%. Even the 16 d³ and d⁵ ions of V to Fe, which have little orbital moment, were all too small in size in HSE06, by 30 to 57%. The 5 d⁷ and d⁸ ions of Co, Ni and Cu, whose orbital term is left out, were all too large, by 15 to 216%. For nuclei other than transition-metal guests' own, the method passed its check against 73 measured couplings of 45 centres: HSE06's median error in a coupling's size was 7%, with 65 within 30%. DD-PBE0's was 7%, r²SCAN's 10% and PBEsol's 19%. HSE06's median error in 16 measured quadrupole couplings' sizes was 8%, and 58 of 71 centres had the point group of their source's model. Signs weren't checked, and many of the measured values were read from abstracts or from others' tables. Another 8 measured centres have no finished calculation.", "known_error": "In tests in HSE06 on a few centres, the largest coupling of the atom with the most spin changed by up to 7% in a cell twice as large (5 centres, in SiC, AlN, Si₃N₄ and HfO₂), by up to 3% with a higher cutoff and finer grids (9 centres), and by under 1% when relaxed further (10). In the first two of those tests, weaker couplings changed by up to 11% and 6%. All of those were at the Γ point. For five more centres in smaller cells of InGaZnO₄, In₂O₃ and ZnO, three of them at a mean-value point, the higher cutoff and finer grids changed none by over 4%. In narrower gaps the spin reaches further, and the errors are larger: for Se⁺ in Si, in PBEsol, 512 sites on a mesh changed the nearest Si's coupling by about 20%, and a weaker one by over a factor of two. Each PAW file was tested on a few small radicals or free ions, against all-electron X2C in PySCF in the same functional, with the coupling's operator by our own code. Each isotope below has VASP's error in a for the worst test with s-like spin, and for the worst with pure p or d spin, whose a comes from polarisation alone, where there was such a test. Those errors are percentages of the all-electron HSE06 value, and a positive one lies on the side away from zero. With p or d spin, much of r²SCAN's and PBEsol's difference from HSE06 in a is this error in the core's treatment, so b and the atoms' spins compare the functionals more fairly. The field gradients weren't tested in that way. Quadrupole couplings of B, Zn, Ga, Ge and In may be somewhat off. Searching 47 defects again, with three times the random moves, found a state that was over 0.1 eV lower at 5 of their 154 stable charges (3%), all in oxides.", "definitions": "Couplings are for H = S·A·I, with the state's whole spin S, and include the sign of the isotope's magnetic moment. The isotropic part a is the contact term. The axial part b is half of the dipolar principal value of largest size, so an axial tensor has a + 2b along its axis and a − b across it. At g = 2, 28.0 MHz splits a line by 1 mT. Vzz is the electric field gradient's principal value of largest size, and η is |Vxx − Vyy|/|Vzz|. In the methods other than HSE06, b and Vzz are from the principal values whose axes lie nearest to HSE06's. An atom's spin is the net spin, in electrons, of all the space that is nearer to it than to any other atom, so a vacancy's is shared among its neighbours. The parts by angular momentum are those within its PAW sphere, which misses much of a diffuse orbital and can take in some of a neighbour's. Places are in Å from the defect's middle. They and the axes are in the Cartesian frame of the primitive cell below. A small v is a vacancy.", "notes": ["In PBEsol on the mesh a level is partly filled, or a filled one lies above an empty one, so there the state isn't a gapped ground state at this spin.", "Spin lies in the d shell of Co. Except in high-spin d⁵ and octahedral d³, the missing orbital term can change its couplings by up to a factor of three, or even their sign."], "structure_in_HSE06": {"in_words": "One Co lies on a 6-fold site of In, with 6 O at 2.09 to 2.24 Å.", "atoms_as_element_x_y_z_spin": ["Co 0.00 0.00 0.00 2.77", "O 1.49 -0.96 1.11 0.04", "O 1.49 0.96 -1.11 0.04", "O -0.81 -1.35 -1.56 0.03", "O -0.81 1.35 1.56 0.03", "O -1.26 1.42 -1.20 0.03", "O -1.26 -1.42 1.20 0.03"]}, "spin_on_all_atoms_by_element": {"HSE06": {"Co": 2.77, "In": 0.01, "O": 0.22}, "DD-PBE0": {"Co": 2.77, "In": 0.01, "O": 0.23}, "r²SCAN": {"Co": 2.71, "In": 0.01, "O": 0.28}, "PBEsol": {"Co": 2.67, "In": -0.03, "O": 0.36}, "PBEsol on the mesh": {"Co": 2.71, "In": -0.07, "O": 0.36}}, "isotopes": {"⁵⁹Co": {"I": "7/2", "γ/2π_MHz/T": 10.077, "Q_barn": 0.42, "natural_abundance_percent": 100.0, "tests_on_radicals": {"with pure d spin": {"all_electron_a_in_HSE06_MHz": -307, "VASP's_error_percent": {"HSE06": 6, "r²SCAN": 34, "PBEsol": 7}}}}, "¹⁷O": {"I": "5/2", "γ/2π_MHz/T": -5.774, "Q_barn": -0.0256, "natural_abundance_percent": 0.038, "tests_on_radicals": {"with s-like spin": {"all_electron_a_in_HSE06_MHz": -275, "VASP's_error_percent": {"HSE06": 3, "r²SCAN": 15, "PBEsol": 6}}, "with pure p spin": {"all_electron_a_in_HSE06_MHz": -58.8, "VASP's_error_percent": {"HSE06": 5, "r²SCAN": 69, "PBEsol": 19}}, "VASP's_error_in_b_in_HSE06_percent": 2}}, "¹¹⁵In": {"I": "9/2", "γ/2π_MHz/T": 9.386, "Q_barn": 0.77, "natural_abundance_percent": 95.71, "tests_on_radicals": {"with s-like spin": {"all_electron_a_in_HSE06_MHz": 3007, "VASP's_error_percent": {"HSE06": -3, "r²SCAN": 0, "PBEsol": 1}}, "with pure p spin": {"all_electron_a_in_HSE06_MHz": -489, "VASP's_error_percent": {"HSE06": -3, "r²SCAN": 2, "PBEsol": -2}}, "VASP's_error_in_b_in_HSE06_percent": 0}}}, "about_the_shells": "No symmetry was imposed on the runs. The approximate point group has those of the crystal's operations that keep the nearby atoms within 0.07 Å (0.2 Å in a flexible network, if its bonds match), and the main spins and their couplings within 15%, in HSE06 or on a mesh if one was run. Spins and tensors are averaged over it, since the supercell and its k-point often have less symmetry than the defect. Where they split like nuclei by more than that, the group found is too low. A shell is the nuclei of one element that lie about as far from the defect's middle and whose principal values match within about 5% of the largest, by symmetry or by chance. Its values are their mean, and its place, neighbours and axis are those of one of them. Only the defect's own atoms, those with the most spin and the most strongly coupled are given, and none that lies nearly as close to the defect's image in the next cell. The values are for one frozen structure, whose spin can be gathered on fewer atoms than ESR finds. A real centre that hops or tunnels between like distortions shows their average, and one on another of the host's sites may differ.", "approximate_point_group": "C2", "shells": [{"nucleus": "⁵⁹Co", "count": 1, "role": "the defect's own and the one with the most spin in HSE06", "place_Å": "0.00 0.00 0.00", "neighbours": "6 O at 2.09 to 2.24 Å", "spin_on_each_atom": {"HSE06": 2.773, "DD-PBE0": 2.765, "r²SCAN": 2.708, "PBEsol": 2.667, "PBEsol on the mesh": 2.71}, "spin_in_its_sphere_in_HSE06": {"s": 0.009, "p": 0.012, "d": 2.731}, "isotropic_a_MHz": {"HSE06": -164, "DD-PBE0": -163, "r²SCAN": -140, "PBEsol": -136, "PBEsol on the mesh": -141}, "core's_part_of_a_in_HSE06_MHz": -238, "axial_b_MHz": {"HSE06": -8.57, "DD-PBE0": -8.75, "r²SCAN": -8.0, "PBEsol": -14.2, "PBEsol on the mesh": -17.2}, "principal_values_in_HSE06_MHz": [-182, -163, -149], "quadrupole_coupling_eQVzz/h_MHz": {"HSE06": 66.0, "DD-PBE0": 66.4, "r²SCAN": 64.0, "PBEsol": 51.6, "PBEsol on the mesh": 43.8}, "η_in_HSE06": 0.86}, {"nucleus": "¹⁷O", "count": 2, "place_Å": "1.49 -0.96 1.11", "from_the_nearest_atom_with_the_most_spin_Å": 2.09, "neighbours": "1 Co at 2.09 Å and 3 In at 2.16 to 2.19 Å", "spin_on_each_atom": {"HSE06": 0.038, "DD-PBE0": 0.039, "r²SCAN": 0.048, "PBEsol": 0.069, "PBEsol on the mesh": 0.077}, "spin_in_its_sphere_in_HSE06": {"s": 0.004, "p": 0.027}, "isotropic_a_MHz": {"HSE06": -12.7, "DD-PBE0": -12.8, "r²SCAN": -14.8, "PBEsol": -14.7, "PBEsol on the mesh": -13.0}, "core's_part_of_a_in_HSE06_MHz": 1.4, "axial_b_MHz": {"HSE06": -2.06, "DD-PBE0": -2.08, "r²SCAN": -2.31, "PBEsol": -2.76, "PBEsol on the mesh": -3.1}, "principal_values_in_HSE06_MHz": [-16.8, -11.2, -10.1], "axis_of_b_in_HSE06": "0.73 -0.43 0.54", "quadrupole_coupling_eQVzz/h_MHz": {"HSE06": 1.34, "DD-PBE0": 1.34, "r²SCAN": 1.31, "PBEsol": 1.33, "PBEsol on the mesh": 1.38}, "η_in_HSE06": 0.77}, {"nucleus": "¹⁷O", "count": 2, "place_Å": "-0.81 -1.35 -1.56", "from_the_nearest_atom_with_the_most_spin_Å": 2.21, "neighbours": "3 In at 2.11 to 2.19 Å and 1 Co at 2.21 Å", "spin_on_each_atom": {"HSE06": 0.033, "DD-PBE0": 0.034, "r²SCAN": 0.043, "PBEsol": 0.067, "PBEsol on the mesh": 0.073}, "spin_in_its_sphere_in_HSE06": {"s": 0.004, "p": 0.024}, "isotropic_a_MHz": {"HSE06": -10.7, "DD-PBE0": -10.8, "r²SCAN": -12.6, "PBEsol": -11.5, "PBEsol on the mesh": -11.8}, "core's_part_of_a_in_HSE06_MHz": 1.26, "axial_b_MHz": {"HSE06": -2.13, "DD-PBE0": -2.16, "r²SCAN": -2.51, "PBEsol": -3.41, "PBEsol on the mesh": -3.7}, "principal_values_in_HSE06_MHz": [-14.9, -8.88, -8.22], "axis_of_b_in_HSE06": "0.37 0.61 0.70", "quadrupole_coupling_eQVzz/h_MHz": {"HSE06": -1.6, "DD-PBE0": -1.58, "r²SCAN": -1.4, "PBEsol": -1.38, "PBEsol on the mesh": -1.38}, "η_in_HSE06": 0.3}, {"nucleus": "¹⁷O", "count": 2, "place_Å": "-1.26 1.42 -1.20", "from_the_nearest_atom_with_the_most_spin_Å": 2.24, "neighbours": "3 In at 2.11 to 2.16 Å and 1 Co at 2.24 Å", "spin_on_each_atom": {"HSE06": 0.03, "DD-PBE0": 0.031, "r²SCAN": 0.037, "PBEsol": 0.057, "PBEsol on the mesh": 0.062}, "spin_in_its_sphere_in_HSE06": {"s": 0.003, "p": 0.025}, "isotropic_a_MHz": {"HSE06": -8.38, "DD-PBE0": -8.41, "r²SCAN": -9.33, "PBEsol": -8.35, "PBEsol on the mesh": -7.62}, "core's_part_of_a_in_HSE06_MHz": 1.35, "axial_b_MHz": {"HSE06": -2.43, "DD-PBE0": -2.47, "r²SCAN": -2.77, "PBEsol": -3.6, "PBEsol on the mesh": -3.88}, "principal_values_in_HSE06_MHz": [-13.2, -5.95, -5.95], "axis_of_b_in_HSE06": "-0.54 0.64 -0.54", "quadrupole_coupling_eQVzz/h_MHz": {"HSE06": 2.74, "DD-PBE0": 2.71, "r²SCAN": 2.46, "PBEsol": 2.07, "PBEsol on the mesh": 1.96}, "η_in_HSE06": 0.2}, {"nucleus": "¹¹⁵In", "count": 2, "caution": "Some of these results are doubtful; see the notes after them.", "place_Å": "2.82 0.00 2.52", "from_the_nearest_atom_with_the_most_spin_Å": 3.78, "neighbours": "6 O at 2.16 to 2.21 Å", "spin_on_each_atom": {"HSE06": 0.002, "DD-PBE0": 0.002, "r²SCAN": 0.002, "PBEsol": 0.002, "PBEsol on the mesh": 0.001}, "spin_in_its_sphere_in_HSE06": {"s": 0.001, "p": 0.001}, "isotropic_a_MHz": {"HSE06": 8.12, "DD-PBE0": 8.43, "r²SCAN": 10.9, "PBEsol": 4.2, "PBEsol on the mesh": -1.15}, "axial_b_MHz": {"HSE06": 0.55, "DD-PBE0": 0.56, "r²SCAN": 0.61, "PBEsol": 0.79, "PBEsol on the mesh": 0.8}, "principal_values_in_HSE06_MHz": [9.22, 7.71, 7.42], "axis_of_b_in_HSE06": "0.62 0.46 0.64", "quadrupole_coupling_eQVzz/h_MHz": {"HSE06": 155, "DD-PBE0": 155, "r²SCAN": 146, "PBEsol": 149, "PBEsol on the mesh": 148}, "η_in_HSE06": 0.12, "notes_on_the_results": {"caution": ["Between the one k-point and the mesh, PBEsol differs by over a third in this shell's largest hyperfine coupling, so every method is rough there."]}}, {"nucleus": "¹¹⁵In", "count": 2, "caution": "Some of these results are doubtful; see the notes after them.", "place_Å": "0.30 2.17 -2.50", "from_the_nearest_atom_with_the_most_spin_Å": 3.32, "neighbours": "6 O at 2.15 to 2.24 Å", "spin_on_each_atom": {"HSE06": -0.001, "DD-PBE0": -0.001, "r²SCAN": -0.001, "PBEsol": 0.001, "PBEsol on the mesh": -0.002}, "spin_in_its_sphere_in_HSE06": {"s": -0.001}, "isotropic_a_MHz": {"HSE06": -8.53, "DD-PBE0": -8.65, "r²SCAN": -12.1, "PBEsol": -0.5, "PBEsol on the mesh": -26.6}, "axial_b_MHz": {"HSE06": 0.35, "DD-PBE0": 0.35, "r²SCAN": 0.33, "PBEsol": 0.39, "PBEsol on the mesh": 0.4}, "principal_values_in_HSE06_MHz": [-9.08, -8.67, -7.82], "axis_of_b_in_HSE06": "-0.05 -0.68 0.74", "quadrupole_coupling_eQVzz/h_MHz": {"HSE06": -94.7, "DD-PBE0": -94.6, "r²SCAN": -90.5, "PBEsol": -92.9, "PBEsol on the mesh": -92.5}, "η_in_HSE06": 0.97, "notes_on_the_results": {"caution": ["Between the one k-point and the mesh, PBEsol differs by over a third in this shell's largest hyperfine coupling, so every method is rough there."]}}, {"nucleus": "¹¹⁵In", "count": 2, "caution": "Some of these results are doubtful; see the notes after them.", "place_Å": "0.30 2.86 2.52", "from_the_nearest_atom_with_the_most_spin_Å": 3.83, "neighbours": "6 O at 2.11 to 2.25 Å", "spin_on_each_atom": {"HSE06": 0.002, "DD-PBE0": 0.002, "r²SCAN": 0.002, "PBEsol": 0.003, "PBEsol on the mesh": 0.002}, "spin_in_its_sphere_in_HSE06": {"s": 0.001, "p": 0.001}, "isotropic_a_MHz": {"HSE06": 7.86, "DD-PBE0": 8.17, "r²SCAN": 11.5, "PBEsol": 12.9, "PBEsol on the mesh": -0.96}, "axial_b_MHz": {"HSE06": 0.5, "DD-PBE0": 0.51, "r²SCAN": 0.57, "PBEsol": 0.81, "PBEsol on the mesh": 0.85}, "principal_values_in_HSE06_MHz": [8.85, 7.56, 7.15], "axis_of_b_in_HSE06": "0.58 0.74 0.35", "quadrupole_coupling_eQVzz/h_MHz": {"HSE06": 132, "DD-PBE0": 132, "r²SCAN": 126, "PBEsol": 124, "PBEsol on the mesh": 123}, "η_in_HSE06": 0.73, "notes_on_the_results": {"caution": ["Between the one k-point and the mesh, PBEsol differs by over a third in this shell's largest hyperfine coupling, so every method is rough there."]}}, {"nucleus": "¹¹⁵In", "count": 2, "place_Å": "-2.20 0.00 2.50", "from_the_nearest_atom_with_the_most_spin_Å": 3.33, "neighbours": "6 O at 2.15 to 2.21 Å", "spin_on_each_atom": {"HSE06": 0.0, "DD-PBE0": 0.0, "r²SCAN": 0.0, "PBEsol": -0.002, "PBEsol on the mesh": -0.001}, "spin_in_its_sphere_in_HSE06": {"s": -0.001}, "isotropic_a_MHz": {"HSE06": -6.91, "DD-PBE0": -7.0, "r²SCAN": -12.5, "PBEsol": -32.3, "PBEsol on the mesh": -27.4}, "axial_b_MHz": {"HSE06": 0.33, "DD-PBE0": 0.32, "r²SCAN": 0.29, "PBEsol": 0.28, "PBEsol on the mesh": 0.3}, "principal_values_in_HSE06_MHz": [-7.51, -6.96, -6.26], "quadrupole_coupling_eQVzz/h_MHz": {"HSE06": 150, "DD-PBE0": 149, "r²SCAN": 140, "PBEsol": 143, "PBEsol on the mesh": 144}, "η_in_HSE06": 0.12}], "agreement_between_methods": {"about": "Each is against HSE06. The overlap is 1 − Σ|s − s′|/Σ(|s| + |s′|) over all atoms, and is 1 where their spins are the same. The counts and the mean are over the shells above that have a principal value of 5 MHz or more in HSE06, and the mean is of the changes' sizes, in the principal value whose axis lies nearest to that of HSE06's largest. DD-PBE0 has nearly HSE06's share of exact exchange in this host, so their agreement is little test.", "DD-PBE0": {"overlap_of_the_atoms'_spins": 1.0, "shells_with_the_same_sign_of_a": "8 of 8", "same_strongest_shell": true, "mean_change_in_the_largest_principal_value_percent": 2}, "r²SCAN": {"overlap_of_the_atoms'_spins": 0.98, "shells_with_the_same_sign_of_a": "8 of 8", "same_strongest_shell": true, "mean_change_in_the_largest_principal_value_percent": 31}, "PBEsol": {"overlap_of_the_atoms'_spins": 0.93, "shells_with_the_same_sign_of_a": "8 of 8", "same_strongest_shell": true, "mean_change_in_the_largest_principal_value_percent": 75}}, "host_crystal": {"space_group": "Ia-3", "primitive_cell_Å": ["5.0785 5.0785 5.0785", "5.0785 -5.0785 -5.0785", "-5.0785 5.0785 -5.0785"], "supercell_matrix": [[-1, 1, 0], [-1, -1, -2], [-1, -2, -1]], "nearest_image_Å": 14.4}, "run_times": ["a rough start in PBEsol or PBEsol+U, an HSE06 relaxation, and the couplings in HSE06 and then in the three other methods, and in PBEsol on a mesh, in VASP (160 atoms): 21,023 s on 32 vCPUs (Intel Xeon)."]}